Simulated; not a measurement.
{"series": "Interstitial Ag at the dislocations of ZnSe", "what_changes": "the dislocation", "about": "These values are gathered from the members' own records, and the series may have further members that aren't given here. A pair of members is compared in the methods that have both. The methods disagree on it if two put it in opposite orders, each by more than any stated margin, and it's otherwise too close to tell if one is within that margin. Signs are counted likewise. A percentage is null where the mean size is within the margin. Agreement between methods doesn't show that they're right.", "quantities": [{"quantity": "the binding energy at the best place found, with the Fermi level at mid-gap unless a note says otherwise, in eV (positive for attraction)", "methods_and_checks": ["Plane-wave PAW DFT, on periodic arrays of dislocations 1 to 4 nm apart. r²SCAN relaxed the structures, and the other methods are single points. This kind of calculation missed its small check against measurements. In Si, r²SCAN binds neutral O 44% and neutral B 90% more strongly than measured, and neutral Au 53% more weakly, though measurements average over sites. A weaker check of sites, mostly against images of nitride alloys, passed with 9 of 10: in eight cases in GaN, AlN and diamond (four from one experiment) r²SCAN puts the solute on the observed side of the core, as its size alone would, and in GaN it picks the dislocation that gathers more Al, but not the one that gathers more Mg. Binding energies in other hosts, and the charge levels, are unchecked."], "members": [{"member": "30° Shockley partial (Se core)", "note": "Its charge is +1 at the core and +1 in the perfect crystal. Its record lists doubts.", "r²SCAN": 1.63, "HSE06": 1.7, "dielectric-dependent r²SCAN hybrid": 1.7}, {"member": "30° Shockley partial (Zn core)", "note": "Its charge is +1 at the core and +1 in the perfect crystal. Its record lists doubts.", "r²SCAN": 0.02, "HSE06": -0.01, "dielectric-dependent r²SCAN hybrid": -0.01}, {"member": "perfect screw dislocation (glide set)", "note": "Its charge is +1 at the core and +1 in the perfect crystal.", "r²SCAN": 1.08, "HSE06": 1.07, "dielectric-dependent r²SCAN hybrid": 1.1}], "agreement": {"margin": 0.03, "all methods": {"on_each_member's_sign": {"agree": 2, "disagree": 0, "too_close_to_tell": 1}, "on_each_pair's_order": {"agree": 3, "disagree": 0}}, "HSE06 against r²SCAN": {"on_each_member's_sign": {"agree": 2, "disagree": 0, "too_close_to_tell": 1}, "on_each_pair's_order": {"agree": 3, "disagree": 0}, "mean_difference": 0.01, "mean_absolute_difference_as_percent_of_the_mean_size": 4.0, "mean_absolute_difference_in_changes_between_members_as_percent_of_their_mean_size": 6.2}, "dielectric-dependent r²SCAN hybrid against r²SCAN": {"on_each_member's_sign": {"agree": 2, "disagree": 0, "too_close_to_tell": 1}, "on_each_pair's_order": {"agree": 3, "disagree": 0}, "mean_difference": 0.02, "mean_absolute_difference_as_percent_of_the_mean_size": 4.4, "mean_absolute_difference_in_changes_between_members_as_percent_of_their_mean_size": 6.2}}}]}